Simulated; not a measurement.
{"step": "Mo(NH)Br4* → MoBr4* + NH*", "face": "β-Mo₂N(001)", "about": "Part of a network of reactions for the thermal atomic layer deposition of Mo2N on itself. The slab was cut from the crystal at rev-vdW-DF2's lattice (a = 4.244, c = 7.987 Å), and is 10.3 Å thick, with its lowest 67% of atoms held and Mo and N outermost. In rev-vdW-DF2 it had the lowest surface energy of 12 endings with the film's own formula, of 8 low-index faces that aren't polar, each in its smallest cell. In rev-vdW-DF2's tests of this slab with Cl, CO and an adatom, a finer k-mesh than the energies' moved an energy of adsorption by up to 0.03 eV (1.3%), a wider cell (where the site was the same) by 0.01 eV (0.4%), and more held layers by 0.01 eV (0.6%), where the percentages are of those energies' mean size. In rev-vdW-DF2 3.5% of the bulk crystal's phonon modes are imaginary, down to 125i cm⁻¹, so it may distort, though this slab didn't. By that functional's static energies this ending would take up more N wherever the film is stable, so a lone fragment here binds to a face that would probably be partly covered. Vibrations are taken on a rigid slab, so by the reduced mass the stretch of a bond to one of its N, other than H's, can be a quarter or more too low. The film is taken to be this form of the crystal, though it may grow in another, or be amorphous.", "method": "Plane-wave PAW DFT in our DFT code. rev-vdW-DF2 made the structures and vibrations, from starts that learned potentials proposed, and r²SCAN+rVV10, optB88-vdW and RPBE are single points on those structures. optB88-vdW is close kin to rev-vdW-DF2, so their agreement shows little, and RPBE has no dispersion, so it binds large fragments too weakly. A star marks what is adsorbed. Each fragment is alone in its cell on a clean face, where a film that grows is crowded and rough. Energies are electronic, with no zero-point energy unless they say so. The slab is Mo72N36, with its lowest 72 atoms held, in a cell of 1.08 nm² by 27.5 Å, with a dipole correction. Its k-mesh is 2×2 shifted for structures and 3×3 shifted for energies, which are extrapolated from a Gaussian smearing of 0.2 eV. Each energy had a search for lower electronic states. rev-vdW-DF2's also tested for a magnet, and the other methods have spin only where it found one. Wavenumbers are with the slab held still, so by the reduced mass the stretch of a bond to one of its atoms is too low, by up to about half where that atom is much the lighter. Reactants and products are each at their lowest found, and apart, from runs that aren't among those timed here. For a metal complex that any cycle doses, a whole silane, H2, O2, O3 and N2O, that is only among the forms in which it lands from the gas. Atoms count as bonded within 1.22 times the sum of their covalent radii plus 0.1 Å, and hollows of different stacking aren't told apart.", "search": "The learned potential PET-MAD began 18 scans and 40 guesses with the bonds half made, and refined the lowest, which it also tried at 24 other places. Another learned potential climbed from 32 copies of the lowest tops. DFT tried 2 of the lowest paths, and a lower one may exist. Moves between sites and conformers are taken to be faster than the step. One calculator jumped between all these structures, which is the likely cause of any warning on its trajectory's energy.", "known_errors": ["Against 15 barriers of small molecules on Ru, Rh, Ir and NiAl, derived from measurements (three are those of functionals that match molecular beams, one of them RPBE), the mean absolute error was 0.41 eV (46% of the mean size) in rev-vdW-DF2, 0.50 (55%) in r²SCAN+rVV10, 0.35 (39%) in optB88-vdW and 0.16 (18%) in RPBE. On average rev-vdW-DF2 put the 7 from the gas 0.56 eV (77%) too low, the 5 splittings on the surface 0.29 eV (31%) too low and the 3 recombinations 0.28 eV (22%) too high. In rev-vdW-DF2, 29 differences between them of over 0.2 eV (0.87 on average) were 58% off, and 86% had the right sign. So rev-vdW-DF2 missed our pass mark (0.2 eV and 25%, with differences under 50% off and 85% right in sign). RPBE met it. Trends between faces are barely tested. No measured case had a halogen, a precursor or a large ligand, or was on Mo or a silicide.", "In all 26 whole reactions that were checked against tabulated enthalpies (of metal halides, carbonyls and RuO₄), all four methods put the way from the gaseous precursor to the film too far uphill, by a mean 1.6 to 1.9 eV a molecule (47% to 57% of the mean size). Their spread doesn't show this error, and how it's shared among the steps is unknown.", "A random 162 steps were searched again on PET-MAD alone, about three times as hard and from another seed. In rev-vdW-DF2 its top was over 0.1 eV lower (about 14% of a typical barrier) in 24, and that much higher in 11. Only 10 of the lower ones were converged saddles that lead to the products, and those were at most 0.5 eV lower.", "As a test of the program alone, VASP made r²SCAN+rVV10 single points on the same structures for 1099 steps of smaller fragments without spin. Its barriers differed from our DFT code's by a mean 0.004 eV (0.6% of their mean size), and by at most 0.03."], "outcome": "The top is a saddle that was converged on DFT's forces, with a negative curvature along its mode. DFT relaxations from its two sides gave the structures before and after it. Those could stop at 0.05 eV/Å, so either may be a shelf and no true minimum.", "top_above_the_reactants_eV": {"r²SCAN+rVV10": 1.02, "optB88-vdW": 0.96, "RPBE": 1.31}, "reaction_energy_eV": {"rev-vdW-DF2": -0.62, "r²SCAN+rVV10": -0.96, "optB88-vdW": -0.78, "RPBE": -0.42, "range": "0.54 eV, 78% of their mean size (0.34 eV without RPBE)", "signs": "agree"}, "rates": {"about": "By transition-state theory, at kT/h over the highest in free energy of the top and the two sides, with no tunnelling, diffusion or count of equivalent paths. Where two fragments meet, a constant is per site, and is to be multiplied by both coverages. The adsorbate's atoms vibrate harmonically on a rigid slab, with imaginary modes and those under 50 cm⁻¹ raised to that, which understates the entropy of what is loosely bound.", "°C": [200, 300, 400], "forward": {"rev-vdW-DF2_zero_point_change_to_the_top_eV": -0.05, "rev-vdW-DF2_prefactor_over_the_top_at_300_°C_per_s": "4.2e+13", "log10_rate_constant_per_s": {"rev-vdW-DF2": [3.5, 5.4, 6.6], "r²SCAN+rVV10": [3.2, 5.1, 6.4], "optB88-vdW": [3.9, 5.7, 6.9], "RPBE": [0.1, 2.6, 4.3], "range": [3.8, 3.1, 2.6], "range_without_RPBE": [0.7, 0.6, 0.5]}}, "backward": {"rev-vdW-DF2_zero_point_change_to_the_top_eV": -0.03, "rev-vdW-DF2_prefactor_over_the_top_at_300_°C_per_s": "3.7e+13", "log10_rate_constant_per_s": {"rev-vdW-DF2": [-3.4, -0.4, 1.7], "r²SCAN+rVV10": [-7.3, -3.6, -1.0], "optB88-vdW": [-4.6, -1.4, 0.8], "RPBE": [-4.6, -1.4, 0.9], "range": [3.9, 3.2, 2.7], "range_without_RPBE": [3.9, 3.2, 2.7]}}}, "in_rev-vdW-DF2": {"apart": {"Mo(NH)Br4*": "Mo to 4 Mo; Br to 1 Mo (×3); N to 1 Mo", "MoBr4*": "Mo to 1 Mo; Br to 1 Mo (×4)", "NH*": "N to 4 Mo"}, "along_the_path": {"before": {"eV_against_the_top_on_the_structures_mesh": -0.79, "parting_Mo1–N6_Å": 2.09, "bonded": "Mo to 4 Mo and 1 N; Br to 1 Mo; Br to 2 Mo (×2); N to 2 Mo"}, "top": {"eV_against_the_top_on_the_structures_mesh": 0.0, "parting_Mo1–N6_Å": 2.85, "bonded": "Mo to 4 Mo and 1 N; Br to 1 Mo; Br to 2 Mo (×2); N to 2 Mo"}, "after": {"eV_against_the_top_on_the_structures_mesh": -0.88, "parting_Mo1–N6_Å": 3.64, "bonded": "Mo to 3 Mo and 1 N; Br to 1 Mo; Br to 2 Mo (×2); N to 4 Mo"}}, "at_the_top": {"bonds_to_the_slab_Å": {"Mo1–N(s)": [2.05], "Mo1–Mo(s)": [2.48, 2.82, 3.22, 3.45], "Br2–Mo(s)": [2.6], "Br3–Mo(s)": [2.68, 2.77], "Br5–Mo(s)": [2.65, 3.0], "N6–Mo(s)": [2.08, 2.1]}, "own_bonds_Å": {"Mo1–Br2": 2.67, "Mo1–Br3": 2.85, "Mo1–Br4": 2.52, "Mo1–Br5": 3.02, "N6–H7": 1.03}, "bader_charge_e": -1.77, "bader_charges_e": {"Mo1": 1.02, "Br2": -0.48, "Br3": -0.45, "Br4": -0.53, "Br5": -0.48, "N6": -1.24, "H7": 0.39}, "work_function_eV": {"clean": 4.15, "with_it": 5.13}, "d_band_centre_of_the_bonded_atoms_when_clean_eV": -0.31, "largest_move_of_a_slab_atom_Å": 0.25, "wavenumbers_cm-1": "280i 20 38 39 54 66 78 87 99 119 138 143 150 161 181 275 338 493 555 737 3366", "structure_Å": "Mo1 0.00 0.00 1.65; Br2 0.46 2.56 2.23; Br3 -0.24 -2.83 1.86; Br4 -0.52 -0.31 4.09; Br5 2.97 -0.32 2.11; N6 -2.68 0.75 1.05; H7 -2.95 0.77 2.05; Mo(s) 1.26 -0.84 -0.30; Mo(s) -1.90 2.08 -0.34; N(s) -0.31 0.73 -0.24; Mo(s) -1.99 -0.78 -0.19; Mo(s) 1.26 2.28 -0.23; Mo(s) -1.74 -3.74 -0.28; Mo(s) 1.09 -3.79 -0.27; Mo(s) 4.14 -0.74 -0.23"}}, "notes": ["Past the top further bonds part, to give MoBr3* + NH* + Br*, so the path doesn't end at the equation's products, and any backward rate follows only from detailed balance."], "doubts": ["Some of these results are doubtful; see the notes after them."], "notes_on_the_results": {"doubts": ["MoBr4* has a moment in r²SCAN+rVV10 that differs from rev-vdW-DF2's by over 2 μB, so that energy may include the slab's own magnetism."]}, "run_times": ["a search for a fragment's poses with the learned potential PET-MAD (115 atoms): 843 s on 16 vCPUs (AMD EPYC).", "a search for a step's saddles with the learned potential PET-MAD (115 atoms): 2,350 s on 16 vCPUs (AMD EPYC).", "rev-vdW-DF2 search for a saddle and its ends in our DFT code, with the learned potential PET-MAD choosing the steps, 2 runs (115 atoms): 1,685 to 2,759 s each on 16 vCPUs (AMD EPYC, Intel Xeon).", "rev-vdW-DF2 relaxation of a slab in our DFT code (108 atoms): 56 s on 16 vCPUs (AMD EPYC).", "rev-vdW-DF2 single point on a slab in our DFT code, with a search for lower electronic states, 3 runs (108 to 115 atoms): 31 to 1,487 s each on 16 vCPUs (AMD EPYC, Intel Xeon).", "r²SCAN+rVV10 single point on a slab in our DFT code, with a search for lower electronic states, 2 runs (108 to 115 atoms): 227 to 483 s each on 16 vCPUs (AMD EPYC, Intel Xeon).", "optB88-vdW single point on a slab in our DFT code, with a search for lower electronic states, 2 runs (108 to 115 atoms): 82 to 95 s each on 16 vCPUs (AMD EPYC, Intel Xeon).", "RPBE single point on a slab in our DFT code, with a search for lower electronic states, 2 runs (108 to 115 atoms): 122 to 125 s each on 16 vCPUs (Intel Xeon).", "searches for saddles and their ends with a learned potential, and not DFT (115 atoms): 33 s on one shared H100.", "rev-vdW-DF2 force constants of an adsorbate by finite differences in our DFT code, 2 runs (115 atoms): 371 to 476 s each on 16 vCPUs (AMD EPYC)."]}